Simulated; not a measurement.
{"formula": "CsCrAs2O7", "space_group": "P2_1/c", "property": "Bader charges", "method": {"name": "r²SCAN+U (U = 1 eV on Cr), with Bader's analysis of the density", "program": "our DFT code", "known_error": "In our tests on over 100 crystals, our DFT code's and VASP's mean charges of an element differed by 0.01 e in the median, and by about 0.3 e at most, in perchlorates, where our DFT code's match a calculation with all the electrons."}, "notes": ["A Bader charge is not an oxidation state: in a salt it's usually smaller, and in an alloy it also counts how the atoms share the space.", "Our own script averages the atoms' charges, and gives any maximum of the density on a bond between two like atoms of a non-metal or metalloid to those atoms.", "The remaining notes are on the crystal's structure and ground state.", "In our tests on oxides, the gap in r²SCAN with a U missed measured ones by 0.5 eV on average, and was about as often too wide as too narrow.", "r²SCAN+U can choose the wrong magnetic order, or give one to a crystal that really has none."], "values": {"mean_charges_e": {"Cs": 0.9, "Cr": 2.0, "As": 2.84, "O": -1.23}, "mean_basin_volumes_Å3": {"Cs": 33.7, "Cr": 7.8, "As": 7.9, "O": 15.5}}, "structure": {"cell": {"a": 7.94, "b": 10.115, "c": 8.685, "beta": 105.92}, "sites": [["Cs", "4e", 0.1792, 0.1965, 0.0441], ["Cr", "4e", 0.2393, 0.6009, 0.2668], ["As", "4e", 0.1358, 0.5895, 0.8408], ["As", "4e", 0.4304, 0.6315, 0.686], ["O", "4e", 0.0169, 0.5074, 0.276], ["O", "4e", 0.0968, 0.7404, 0.7587], ["O", "4e", 0.1523, 0.5804, 0.0334], ["O", "4e", 0.2956, 0.6054, 0.505], ["O", "4e", 0.3372, 0.5361, 0.8134], ["O", "4e", 0.3655, 0.075, 0.7817], ["O", "4e", 0.4414, 0.7116, 0.2531]], "relaxed_in": "r²SCAN+U (U = 1 eV on Cr)", "starting_structure": "a measured one from the Crystallography Open Database"}, "ground_state": {"method": "r²SCAN+U", "program": "our DFT code", "energy_above_hull_meV_per_atom": 0, "magnetic_order": "antiferromagnetic"}, "run_times": {"this_property": ["Our DFT code, r²SCAN+U single point with Bader charges (88 atoms, 36 k-points, spin-polarised): 2.6 min on 32 vCPUs (AMD EPYC)."]}}